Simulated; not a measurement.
{"formula": "Ba2CuO2Cl", "space_group": "R-3m", "property": "Bader charges", "method": {"name": "r²SCAN, with Bader's analysis of the density", "program": "our DFT code", "known_error": "In our tests on over 100 crystals, our DFT code's and VASP's mean charges of an element differed by 0.01 e in the median, and by about 0.3 e at most, in perchlorates, where our DFT code's match a calculation with all the electrons."}, "notes": ["A Bader charge is not an oxidation state: in a salt it's usually smaller, and in an alloy it also counts how the atoms share the space.", "Our own script averages the atoms' charges, and gives any maximum of the density on a bond between two like atoms of a non-metal or metalloid to those atoms.", "The remaining notes are on the crystal's structure and ground state.", "r²SCAN puts Cu's and Ag's filled d levels too high, so such a compound's gap is typically 0.8 to 1.5 eV too narrow, and can close."], "structure": {"cell": {"a": 4.282, "c": 28.382}, "sites": [["Ba", "6c", 0, 0, 0.2456], ["Cu", "3a", 0, 0, 0], ["O", "6c", 0, 0, 0.063], ["Cl", "3b", 0, 0, 0.5]], "relaxed_in": "r²SCAN", "starting_structure": "a measured one from the Crystallography Open Database"}, "values": {"mean_charges_e": {"Ba": 1.54, "Cu": 0.42, "O": -1.34, "Cl": -0.84}, "mean_basin_volumes_Å3": {"Ba": 27.4, "Cu": 25.5, "O": 17.7, "Cl": 34.6}}, "ground_state": {"method": "r²SCAN", "program": "our DFT code", "energy_above_hull_meV_per_atom": 0, "magnetic_order": "none"}, "run_times": {"this_property": ["Our DFT code, r²SCAN single point with Bader charges (6 atoms, 338 k-points): 9 s on 4 vCPUs (AMD EPYC)."]}}